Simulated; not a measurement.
{"conductor": "Ir (fcc)", "boundary": "Σ19 (116)[1-10] symmetric tilt boundary", "disorientation_deg": 26.5, "series": ["The resistance of grain boundaries in Ir (fcc): symmetric tilt about [1-10]", "The resistance of the Σ19 (116)[1-10] symmetric tilt boundary in cubic conductors"], "method": "Landauer transmission at zero bias between two semi-infinite perfect crystals, from plane-wave PAW DFT in our DFT code, in r²SCAN, PBEsol, LAK (the meta-GGA of Lebeda, Aschebrock and Kümmel) and PBEsol+SOC (with spin–orbit coupling), all on one structure. The junction's potential comes from a slab of 176 atoms, with about 15 Å or more of each crystal, k-points that span 38 Å or more, a Gaussian smearing of 0.1 eV and no search for lower electronic states. In r²SCAN, PBEsol and LAK the program then solved that slab again with Fermi–Dirac occupations at 300 K, on k-points that it chose for an error of 1% in the resistance (100 inequivalent ones in r²SCAN, where the table of runs counts the first run's). Each crystal's potential comes from a bulk run of its own. The plane waves fade out smoothly around 570 eV in r²SCAN, 330 eV in PBEsol, 570 eV in LAK and 330 eV in PBEsol+SOC. The conductance per area, G, is averaged over the electrons' energies at 300 K, with the atoms at rest, and is summed over 220 inequivalent k-points in r²SCAN, which the program refined. With G₁ and G₂ the perfect crystals' ballistic conductances, the specific resistance is 1/G − (1/G₁ + 1/G₂)/2, a formula that takes the arriving electrons' directions to be randomised. 1 fΩ m² is 10⁻¹⁵ Ω m². In PBEsol+SOC we left out the program's second self-consistent run, at 300 K and on refined k-points.", "structure_found_by": "The clean boundary is flat, ordered and at 0 K. 4,767 trials on interatomic potentials, ranked by the learned potential PET-MAD, proposed its forms. r²SCAN relaxed the best in a periodic bicrystal, whose boundaries are about 13 Å apart, and this is the lowest that ended soundly, or the simplest that ties with it. It was then set between two perfect crystals at r²SCAN's lattice, which were held at the offset of that bicrystal's grains, and r²SCAN relaxed the 25 Å between them again, in a slab with about 7 Å or more of each.", "tests": "On 15 ordered grain boundaries in 11 conductors, 25 Å of each crystal in the slab changed the resistance by at most 0.5%. Relaxing a region about 10 Å thicker around each of those boundaries changed its resistance by at most 2%. As a second code, SIESTA with TBtrans repeated 200 of our smaller ordered boundaries in PBEsol, on the same structures and by the same formula. Of those, 95 had a guest, and 183 were drawn at random. It gave no result on 2 more. Our DFT code's whole resistance differed from SIESTA's by a median 1.3%, and by at most 20%.", "lab_check": "This method missed its lab check. As a share of what measured polycrystals show for each boundary crossed, which is itself uncertain by up to twofold, the median resistance of clean coincidence boundaries was about 90% in Al, 20% in Cu and 20% in Ni. Against less certain measurements it was about 50% in Au and 80% in Mo. Aluminium's coherent twin resisted 9 times as much as in its one measurement, in each of two programs. Earlier studies by this method missed too, as real boundaries in bulk metals resisted more than the calculated ones.", "doubts": ["Some of these results are doubtful; see the notes after them."], "results": {"r²SCAN": {"specific_resistance_fOhm_m2": 0.647, "conductance_per_fOhm_m2": 0.8809, "perfect_crystal's_ballistic_conductance_per_fOhm_m2": 2.05, "percent_of_channels_reflected": 57.0, "program's_estimate_of_the_k_sum's_error_in_the_conductance_percent": 0.7}, "PBEsol": {"specific_resistance_fOhm_m2": 0.637, "conductance_per_fOhm_m2": 0.891, "perfect_crystal's_ballistic_conductance_per_fOhm_m2": 2.06, "percent_of_channels_reflected": 56.8, "program's_estimate_of_the_k_sum's_error_in_the_conductance_percent": 0.7}, "LAK": {"specific_resistance_fOhm_m2": 0.672, "conductance_per_fOhm_m2": 0.8557, "perfect_crystal's_ballistic_conductance_per_fOhm_m2": 2.01, "percent_of_channels_reflected": 57.5, "program's_estimate_of_the_k_sum's_error_in_the_conductance_percent": 0.8}, "PBEsol+SOC": {"specific_resistance_fOhm_m2": 0.685, "conductance_per_fOhm_m2": 0.8335, "perfect_crystal's_ballistic_conductance_per_fOhm_m2": 1.94, "percent_of_channels_reflected": 57.1, "program's_estimate_of_the_k_sum's_error_in_the_conductance_percent": 0.7}}, "range_across_methods_as_percent_of_their_mean": 7.2, "resistivity_that_one_such_boundary_across_a_line_every_10_nm_would_add_uOhm_cm": {"r²SCAN": 6.47, "PBEsol": 6.37, "LAK": 6.72, "PBEsol+SOC": 6.85}, "copper_calculated_likewise": {"boundary": "Σ19 (116)[1-10] symmetric tilt boundary", "specific_resistance_fOhm_m2": {"r²SCAN": 0.134, "PBEsol": 0.135, "LAK": 0.138}, "this_boundary's_over_that": {"r²SCAN": 4.8, "PBEsol": 4.7, "LAK": 4.9}}, "the_boundary": {"about": "In r²SCAN, for the clean boundary in the periodic bicrystal. A bond joins atoms within 3.28 Å. An atom is disturbed if its neighbours lie, as a root mean square, over a tenth of the shortest bond from their places in either grain. The grains are distorted even in their middles, so the bicrystal's two boundaries interact. ", "lattice_constants_A": [3.845, 3.845, 3.845], "energy_J_m2": 1.715, "excess_volume_A3_per_A2": 0.32, "repeat's_area_A2": 45.6, "the_boundary's_plane_is": "a glide plane", "disturbed_atoms_per_nm2": 52.7, "net_bonds_missing_per_nm2": 13.2, "shortest_distances_A": {"bicrystal": {"Ir–Ir": 2.58}, "bulk": {"Ir–Ir": 2.72}}}, "its_electrons": {"method": "r²SCAN", "percent_reflected_at_0.15_eV_below_the_Fermi_level_at_it_and_0.15_eV_above": [57, 57, 57], "least_and_most_Bader_charge_e": {"between_the_crystals": {"Ir": [-0.03, 0.03]}, "in_the_lower_crystal": {"Ir": 0.0}}}, "structure": {"repeat_in_the_plane_A": [[2.7188, 0.0, 0.0], [0.0, 16.7599, 0.0]], "lower_crystal": {"fills_the_heights_below_A": 0.786, "vectors_A": [[-2.7188, 0.0, 0.0], [0.0, -16.7599, 0.0], [1.3594, -7.0568, 0.3119]], "atoms_A": [["Ir", 1.359, 6.395, 6.244]]}, "atoms_between_A": [["Ir", 0.0, 9.043, 0.951], ["Ir", 1.359, 1.991, 1.246], ["Ir", 0.0, 11.682, 1.579], ["Ir", 1.359, 4.652, 1.884], ["Ir", 0.0, 14.324, 2.178], ["Ir", 1.359, 7.291, 2.513], ["Ir", 0.0, 0.214, 2.783], ["Ir", 1.359, 9.923, 3.141], ["Ir", 0.0, 2.888, 3.412], ["Ir", 1.359, 12.559, 3.764], ["Ir", 0.0, 5.546, 4.073], ["Ir", 1.359, 15.208, 4.355], ["Ir", 0.0, 8.167, 4.722], ["Ir", 1.359, 1.108, 4.916], ["Ir", 0.0, 10.788, 5.342], ["Ir", 1.359, 3.783, 5.585], ["Ir", 0.0, 13.441, 5.936], ["Ir", 1.359, 6.411, 6.304], ["Ir", 0.0, 16.109, 6.486], ["Ir", 0.0, 1.995, 7.06], ["Ir", 1.359, 9.022, 6.933], ["Ir", 1.359, 11.671, 7.531], ["Ir", 0.0, 4.638, 7.807], ["Ir", 1.359, 14.39, 8.078], ["Ir", 1.359, 0.275, 8.595], ["Ir", 0.0, 7.263, 8.582], ["Ir", 1.359, 2.8, 9.206], ["Ir", 0.0, 9.91, 9.131], ["Ir", 0.0, 12.67, 9.63], ["Ir", 1.359, 5.416, 10.067], ["Ir", 0.0, 15.433, 10.217], ["Ir", 1.359, 8.131, 10.818], ["Ir", 1.359, 0.932, 11.272], ["Ir", 1.359, 10.936, 11.217], ["Ir", 0.0, 3.332, 11.353], ["Ir", 1.359, 13.684, 11.763], ["Ir", 0.0, 5.867, 12.352], ["Ir", 0.0, 15.85, 12.798], ["Ir", 0.0, 9.369, 12.868], ["Ir", 0.0, 11.999, 13.27], ["Ir", 1.359, 3.619, 13.575], ["Ir", 1.359, 0.989, 13.977], ["Ir", 1.359, 7.47, 14.048], ["Ir", 1.359, 14.247, 14.493], ["Ir", 0.0, 5.304, 15.083], ["Ir", 1.359, 11.712, 15.493], ["Ir", 0.0, 2.556, 15.628], ["Ir", 0.0, 9.312, 15.574], ["Ir", 0.0, 16.511, 16.027], ["Ir", 1.359, 7.053, 16.629], ["Ir", 0.0, 13.796, 16.778], ["Ir", 1.359, 4.29, 17.215], ["Ir", 1.359, 1.53, 17.714], ["Ir", 0.0, 11.18, 17.639], ["Ir", 1.359, 15.643, 18.263], ["Ir", 0.0, 8.655, 18.251], ["Ir", 0.0, 6.01, 18.767], ["Ir", 1.359, 13.018, 19.039], ["Ir", 0.0, 3.291, 19.315], ["Ir", 0.0, 0.642, 19.912], ["Ir", 1.359, 10.375, 19.785], ["Ir", 1.359, 7.729, 20.359], ["Ir", 0.0, 14.791, 20.541], ["Ir", 1.359, 5.061, 20.909], ["Ir", 0.0, 12.163, 21.26], ["Ir", 1.359, 2.408, 21.503], ["Ir", 0.0, 9.488, 21.929], ["Ir", 1.359, 16.547, 22.123], ["Ir", 0.0, 6.828, 22.491], ["Ir", 1.359, 13.926, 22.773], ["Ir", 0.0, 4.179, 23.081], ["Ir", 1.359, 11.268, 23.433], ["Ir", 0.0, 1.543, 23.704], ["Ir", 1.359, 8.593, 24.062], ["Ir", 0.0, 15.671, 24.333], ["Ir", 1.359, 5.944, 24.667], ["Ir", 0.0, 13.032, 24.962], ["Ir", 1.359, 3.303, 25.266], ["Ir", 0.0, 10.371, 25.599], ["Ir", 1.359, 0.663, 25.894]], "upper_crystal": {"fills_the_heights_above_A": 26.059, "vectors_A": [[2.7188, 0.0, 0.0], [0.0, 16.7599, 0.0], [-1.3594, 7.0568, 0.3119]], "atoms_A": [["Ir", 1.359, 10.365, 19.666]]}}, "notes_on_the_results": {"doubts": ["Its disturbed atoms lie in separate layers, or spread over more than 9 Å, so it may include a fault beside the named boundary, and its values are those of the whole.", "The bicrystal in which it was searched was distorted even in its grains' middles, so thicker grains may have another form."]}, "run_times": ["r²SCAN relaxation between two leads, in our DFT code (124 atoms): 25 s on one H200.", "r²SCAN transmission in our DFT code (176 atoms): 530 s on one H200.", "PBEsol transmission in our DFT code (176 atoms): 282 s on one H200.", "LAK transmission in our DFT code (176 atoms): 701 s on one H200.", "transmission in our DFT code, with no result as it passed its time limit: 7,204 s on one H200.", "PBEsol+SOC transmission in our DFT code, in which at least one calculation stopped for want of memory: 447 s on 32 vCPUs (AMD EPYC).", "PBEsol+SOC transmission in our DFT code (176 atoms): 385 s on one H200."]}